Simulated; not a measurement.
{"formula": "Ca2ZnHfS5", "space_group": "Cmc2_1", "property": "electric field gradients and quadrupole couplings", "method": {"name": "r²SCAN", "program": "dft", "known_error": "In our tests on 74 crystals, 83 quadrupole couplings of various elements lay typically 10% from the measured ones, and within 25% four times in five, though small ones can be far off."}, "notes": ["The gradients are for atoms at rest. Vzz is the tensor's principal value of largest size. A coupling is the size of eQVzz/h, for the isotope's tabulated quadrupole moment Q (Stone, IAEA, INDC(NDS)-0833, 2021). A site's number counts its element's sites in the structure's order.", "Spin–orbit coupling is left out, which can move the gradients at and beside Hf. In our tests it moved some heavy elements' by next to nothing, and Bi's in Bi₂Se₃ by over half.", "The remaining notes are on the crystal's structure and ground state.", "The gap in r²SCAN is typically 20 to 30% too narrow, by our tests."], "caution": "Some of these results are doubtful; see the notes after them.", "structure": {"cell": {"a": 3.786, "b": 16.506, "c": 12.327}, "sites": [["Ca", "4a", 0, 0.0935, 0], ["Ca", "4a", 0, 0.1255, 0.3484], ["Zn", "4a", 0, 0.4407, 0.222], ["Hf", "4a", 0, 0.2172, 0.6355], ["S", "4a", 0, 0.0617, 0.6134], ["S", "4a", 0, 0.2751, 0.9922], ["S", "4a", 0, 0.2958, 0.274], ["S", "4a", 0, 0.3663, 0.6622], ["S", "4a", 0, 0.4998, 0.3865]], "relaxed_in": "r²SCAN", "starting_structure": "a calculated one from the Alexandria database"}, "values": {"sites": {"Ca1": {"Vzz_1e21_V_per_m2": 2.57, "asymmetry": 0.66, "isotope": "43Ca", "quadrupole_coupling_size_MHz": 2.54, "highest_NQR_line_MHz": 0.519}, "Ca2": {"Vzz_1e21_V_per_m2": 1.64, "asymmetry": 0.39, "isotope": "43Ca", "quadrupole_coupling_size_MHz": 1.62, "highest_NQR_line_MHz": 0.341}, "Zn": {"Vzz_1e21_V_per_m2": 6.74, "asymmetry": 0.6, "Vzz_axis": "towards a neighbouring S", "isotope": "67Zn", "quadrupole_coupling_size_MHz": 19.9, "highest_NQR_line_MHz": 5.62}, "Hf": {"Vzz_1e21_V_per_m2": -9.15, "asymmetry": 0.57, "isotope": "177Hf", "quadrupole_coupling_size_MHz": 745, "highest_NQR_line_MHz": 154}, "S1": {"Vzz_1e21_V_per_m2": 3.54, "asymmetry": 0.73, "isotope": "33S", "quadrupole_coupling_size_MHz": 5.94, "highest_NQR_line_MHz": 3.22}, "S2": {"Vzz_1e21_V_per_m2": -2.7, "asymmetry": 0.98, "isotope": "33S", "quadrupole_coupling_size_MHz": 4.54, "highest_NQR_line_MHz": 2.61}, "S3": {"Vzz_1e21_V_per_m2": -1.71, "asymmetry": 0.32, "isotope": "33S", "quadrupole_coupling_size_MHz": 2.87, "highest_NQR_line_MHz": 1.46}, "S4": {"Vzz_1e21_V_per_m2": 2.04, "asymmetry": 0.19, "isotope": "33S", "quadrupole_coupling_size_MHz": 3.42, "highest_NQR_line_MHz": 1.72}, "S5": {"Vzz_1e21_V_per_m2": 5.47, "asymmetry": 0.39, "isotope": "33S", "quadrupole_coupling_size_MHz": 9.17, "highest_NQR_line_MHz": 4.7}}}, "ground_state": {"method": "r²SCAN", "program": "dft", "energy_above_hull_meV_per_atom": 62, "magnetic_order": "none"}, "notes_on_the_results": {"notes": ["Where the asymmetry is near 1, Vzz's sign and axis say little."]}, "run_times": {"this_property": ["r²SCAN single point with electric field gradients (18 atoms, 120 k-points): 49 s on 4 vCPUs (AMD EPYC)."]}}